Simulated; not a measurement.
{"formula": "Ba3(PSe4)(PO4)", "space_group": "P-1", "property": "lattice thermal conductivity", "of": {"temperature_K": 300}, "method": {"name": "the phonons' Boltzmann equation with three-phonon, four-phonon and isotope scattering, and wave-like tunnelling between branches, on forces from r²SCAN", "program": "The DFT code, phono3py 4.13 and FourPhonon 1.3, with our own scripts for the force constants", "known_error": "In our test of r²SCAN near 300 K on 7 crystals with such strongly damped phonons, it was typically a factor of 1.4 from the measured value, and mostly too low."}, "notes": ["The crystal is taken as perfectly ordered, and any mixing of its elements on one kind of site, as in a solid solution, would usually lower the conductivity, and greatly if their masses differ widely.", "The conductivity is a mean over directions, for the perfect lattice as it is at 0 K, whether or not that survives to this temperature.", "The force constants were fitted to the forces in 142 randomly displaced supercells, with Born charges found by perturbation theory with r²SCAN.", "The strongest bonds set the cubic forces' share, which says little of a loosely held atom.", "The carriers' medians are weighted by the heat that each mode carries, and that of the free path needn't be the product of the other two. These medians follow whichever modes still carry the heat, so more scattering can raise them.", "Branches are counted from the lowest at each wavevector.", "The phonons' mesh has 245 wavevectors, and a listed mode's share of the heat is that of all its equivalent wavevectors together. The modes nearest Γ also stand for the longer waves that the mesh misses, so their shares, and those of the lowest frequencies, depend on the mesh. The four-phonon rates are sampled at random, so the lifetime and share of a mode that is scattered mostly that way can be far off.", "Tunnelling between branches is in the conductivity, and is left out of the shares of the heat and of the medians.", "An element's sites are numbered in the order in which the structure lists them.", "Wavevectors q are in the reciprocal axes of the conventional cell.", "The remaining notes are on the crystal's structure and ground state.", "The gap in r²SCAN is typically 20 to 30% too narrow, by our tests."], "caution": "Some of these results are doubtful; see the notes after them.", "structure": {"cell": {"a": 6.838, "b": 7.162, "c": 12.753, "alpha": 82.3, "beta": 78.69, "gamma": 80.84}, "sites": [["Ba", "2i", 0.0407, 0.1851, 0.3512], ["Ba", "2i", 0.291, 0.7293, 0.113], ["Ba", "2i", 0.3534, 0.3171, 0.623], ["P", "2i", 0.1395, 0.6953, 0.3858], ["P", "2i", 0.394, 0.803, 0.8076], ["O", "2i", 0.0474, 0.1729, 0.5625], ["O", "2i", 0.0697, 0.5597, 0.3208], ["O", "2i", 0.254, 0.5946, 0.4744], ["O", "2i", 0.2801, 0.8203, 0.3054], ["Se", "2i", 0.2002, 0.0564, 0.8661], ["Se", "2i", 0.2458, 0.5465, 0.8578], ["Se", "2i", 0.3416, 0.2342, 0.1121], ["Se", "2i", 0.466, 0.8367, 0.6305]], "relaxed_in": "r²SCAN", "starting_structure": "a calculated one from the Materials Project"}, "values": {"conductivity_W_per_m_K": 0.43, "conductivity_by_axis_W_per_m_K": {"a": 0.42, "b": 0.51, "c": 0.34}, "principal_conductivities_W_per_m_K": [0.33, 0.42, 0.54], "isotopically_pure_conductivity_W_per_m_K": 0.43, "conductivity_in_100_nm_grains_W_per_m_K": 0.41, "conductivity_by_axis_within_one_100_nm_grain_W_per_m_K": {"a": 0.4, "b": 0.48, "c": 0.32}, "frequency_below_which_heat_is_carried_in_100_nm_grains_cm-1": {"50%": 36, "90%": 148}, "percent_of_heat_by_the_lowest_three_branches_in_100_nm_grains": 48, "lattice_thermal_diffusivity_mm2_per_s": 0.29, "isochoric_heat_capacity_MJ_per_m3_K": 1.48, "heat_carriers": {"median_free_path_nm": 3.1, "median_speed_km_per_s": 1.3, "median_lifetime_ps": 2.3, "percent_of_heat_capacity_that_carries_half_the_heat": 1.2}, "frequency_below_which_heat_is_carried_cm-1": {"50%": 32, "90%": 132}, "percent_of_heat_by_frequency_cm-1": {"0 to 25": 35, "25 to 50": 33, "50 to 75": 11, "75 to 100": 6, "100 to 125": 3, "125 to 150": 2, "150 to 175": 2, "175 to 200": 1, "200 to 225": 0, "225 to 250": 0, "over 250": 5}, "percent_of_heat_by_branch": {"1": 15, "2": 23, "3": 15, "4": 4, "5": 5, "6": 3, "7 to 78": 36}, "modes_that_carry_the_most_heat": [{"branch": 3, "at": "q = (0, 1/7, 0)", "equivalent_wavevectors": 2, "frequency_cm-1": 26, "speed_km_per_s": 3.6, "lifetime_ps": 7.6, "percent_of_heat": 4.6}, {"branch": 2, "at": "q = (0, 0, 1/5)", "equivalent_wavevectors": 2, "frequency_cm-1": 10, "speed_km_per_s": 1.9, "lifetime_ps": 28, "percent_of_heat": 3.5}, {"branch": 2, "at": "q = (0, 1/7, 0)", "equivalent_wavevectors": 2, "frequency_cm-1": 11, "speed_km_per_s": 1.7, "lifetime_ps": 21, "percent_of_heat": 3.0}, {"branch": 2, "at": "q = (1/7, 0, 0)", "equivalent_wavevectors": 2, "frequency_cm-1": 14, "speed_km_per_s": 2.0, "lifetime_ps": 13, "percent_of_heat": 2.7}, {"branch": 1, "at": "q = (1/7, 0, 0)", "equivalent_wavevectors": 2, "frequency_cm-1": 11, "speed_km_per_s": 1.7, "lifetime_ps": 17, "percent_of_heat": 2.5}, {"branch": 2, "at": "q = (1/7, 0, 1/5)", "equivalent_wavevectors": 2, "frequency_cm-1": 14, "speed_km_per_s": 1.9, "lifetime_ps": 12, "percent_of_heat": 1.7}, {"branch": 2, "at": "q = (1/7, 1/7, 1/5)", "equivalent_wavevectors": 2, "frequency_cm-1": 20, "speed_km_per_s": 2.3, "lifetime_ps": 5.9, "percent_of_heat": 1.3}, {"branch": 2, "at": "q = (0, 1/7, 1/5)", "equivalent_wavevectors": 2, "frequency_cm-1": 16, "speed_km_per_s": 2.0, "lifetime_ps": 7.7, "percent_of_heat": 1.3}], "heat_capacity_weighted_anharmonic_linewidth_percent_of_frequency": 5.9, "cubic_forces_at_classical_thermal_displacements_percent_of_harmonic": 15, "four_phonon_percent_of_heat_carrying_phonons_scattering": 17, "tunnelling_percent_of_conductivity": 46}, "ground_state": {"method": "r²SCAN", "program": "dft", "energy_above_hull_meV_per_atom": 0, "magnetic_order": "none"}, "notes_on_the_results": {"notes": ["The direction of the lowest principal value lies 14° from c.", "The conductivity would be 14% higher without four-phonon scattering, and 1% lower in the relaxation-time approximation.", "Our own correction for the longest sound waves, which phono3py's mesh samples poorly, gives 8% of the conductivity.", "The grains' walls are taken to scatter every phonon. The conductivity in grains includes 0.20 W/(m K) of tunnelling, which was calculated again with the walls' scattering added to the modes' widths. The values by axis within one grain include tunnelling.", "Tunnelling isn't calculated again for the mean values without four-phonon scattering and with one isotope of each element, but is held at 0.19 W/(m K).", "By the fitted force constants, the lowest optical mode at Γ is 29 cm⁻¹, with 53% of its kinetic energy on Se (28% on Se1 and 12% on Se2) and 46% on Ba (43% on Ba2); and the lowest mode of the waves that double the cell, at q = (0, 0, 1/2), is 14 cm⁻¹, moving the atoms mostly along b, with 48% of its kinetic energy on Ba (19% on Ba1 and 18% on Ba3) and 37% on Se (11% on Se3). Under 40 cm⁻¹ the fit can be off by tens of cm⁻¹, and can hide a weak instability. A mode can be low because its atoms are heavy, so these shares needn't show which atom is held most loosely.", "At 300 K its phonons are strongly damped. Heat then also shifts their frequencies, which is left out, and can change the value by a third or more.", "A separate calculation of its harmonic spectrum, by frozen waves, found no imaginary mode at its own wavevectors."]}, "run_times": {"this_property": ["Drawing of randomly displaced supercells: 4 s on 4 vCPUs (AMD EPYC).", "r²SCAN single point, 146 runs: from 12 s (78 atoms, 3 k-points) to 83 s (130 atoms, 2×2×2 k-mesh) on 16 vCPUs (AMD EPYC), summing to 86 min.", "r²SCAN DFPT permittivity and Born charges with their ground state (26 atoms, 32 k-points, further k-points of its own for the field's response): 2.6 min on 16 vCPUs (Intel Xeon 6975P-C).", "phono3py and FourPhonon, phonon Boltzmann transport with three-phonon scattering and randomly sampled four-phonon processes, after a fit of force constants to given forces (26 atoms, 245 three-phonon q-points): 31 min on 16 vCPUs (AMD EPYC).", "Together these used 32 vCPU-hours."]}}